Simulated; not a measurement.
{"step": "cyclo[C(CHCH)CCHCHCH]* → cyclo[C(CHC)CCHCHCH]* + H*", "face": "Rh(211)", "about": "Part of a network of reactions for the thermal atomic layer deposition of Rh on itself. The slab was cut from the crystal at rev-vdW-DF2's lattice (a = 3.811 Å), and is 8.4 Å thick, with its lowest 50% of atoms held. It has (111) terraces three atoms wide, between (100) steps. In rev-vdW-DF2's tests of this slab with Cl, CO and an adatom, a finer k-mesh than the energies' moved an energy of adsorption by up to 0.02 eV (1.3%), a wider cell (where the site was the same) by 0.006 eV (0.4%), and more held layers by 0.03 eV (1.7%), where the percentages are of those energies' mean size. The clean slab has no moment in rev-vdW-DF2, but r²SCAN+rVV10 has a magnetic state that is 2 meV an atom lower, which isn't used.", "method": "Plane-wave PAW DFT in our DFT code. rev-vdW-DF2 made the structures and vibrations, from starts that learned potentials proposed, and r²SCAN+rVV10, optB88-vdW and RPBE are single points on those structures. optB88-vdW is close kin to rev-vdW-DF2, so their agreement shows little, and RPBE has no dispersion, so it binds large fragments too weakly. A star marks what is adsorbed. Each fragment is alone in its cell on a clean face, where a film that grows is crowded and rough. Energies are electronic, with no zero-point energy unless they say so. The slab is Rh72, with its lowest 36 atoms held, in a cell of 1.07 nm² by 25 Å, with a dipole correction. Its k-mesh is 2×2 shifted for structures and 3×3 for energies, which are extrapolated from a Gaussian smearing of 0.2 eV. Each energy had a search for lower electronic states. rev-vdW-DF2's also tested for a magnet, and the other methods have spin only where it found one. Wavenumbers are with the slab held still, so by the reduced mass the stretch of a bond to one of its atoms is too low, by up to about half where that atom is much the lighter. Reactants and products are each at their lowest found, and apart, from runs that aren't among those timed here. Atoms count as bonded within 1.22 times the sum of their covalent radii plus 0.1 Å, and hollows of different stacking aren't told apart.", "search": "The learned potential PET-MAD began 18 scans and 40 guesses with the bonds half made, and refined the lowest, which it also tried at 24 other places. Another learned potential climbed from 32 copies of the lowest tops. DFT tried 2 of the lowest paths, and a lower one may exist. Moves between sites and conformers are taken to be faster than the step. One calculator jumped between all these structures, which is the likely cause of any warning on its trajectory's energy.", "known_errors": ["Against 15 barriers of small molecules on Ru, Rh, Ir and NiAl, derived from measurements (three are those of functionals that match molecular beams, one of them RPBE), the mean absolute error was 0.41 eV (46% of the mean size) in rev-vdW-DF2, 0.50 (55%) in r²SCAN+rVV10, 0.35 (39%) in optB88-vdW and 0.16 (18%) in RPBE. On average rev-vdW-DF2 put the 7 from the gas 0.56 eV (77%) too low, the 5 splittings on the surface 0.29 eV (31%) too low and the 3 recombinations 0.28 eV (22%) too high. In rev-vdW-DF2, 29 differences between them of over 0.2 eV (0.87 on average) were 58% off, and 86% had the right sign. So rev-vdW-DF2 missed our pass mark (0.2 eV and 25%, with differences under 50% off and 85% right in sign). RPBE met it. Trends between faces are barely tested. No measured case had a halogen, a precursor or a large ligand, or was on Mo or a silicide.", "A random 162 steps were searched again on PET-MAD alone, about three times as hard and from another seed. In rev-vdW-DF2 its top was over 0.1 eV lower (about 14% of a typical barrier) in 24, and that much higher in 11. Only 10 of the lower ones were converged saddles that lead to the products, and those were at most 0.5 eV lower.", "As a test of the program alone, VASP made r²SCAN+rVV10 single points on the same structures for 1099 steps of smaller fragments without spin. Its barriers differed from our DFT code's by a mean 0.004 eV (0.6% of their mean size), and by at most 0.03."], "outcome": "The top is a saddle that was converged on DFT's forces, with a negative curvature along its mode. DFT relaxations from its two sides gave the structures before and after it. Those could stop at 0.05 eV/Å, so either may be a shelf and no true minimum.", "top_above_the_reactants_eV": {"rev-vdW-DF2": 0.6, "r²SCAN+rVV10": 0.6, "optB88-vdW": 0.67, "RPBE": 0.54, "range": "0.13 eV, 22% of their mean size (0.07 eV without RPBE)"}, "reaction_energy_eV": {"rev-vdW-DF2": -0.07, "r²SCAN+rVV10": -0.16, "optB88-vdW": -0.02, "RPBE": -0.14, "range": "0.14 eV, of values near zero (0.14 eV without RPBE)", "signs": "too near zero to tell"}, "rates": {"about": "By transition-state theory, at kT/h over the highest in free energy of the top and the two sides, with no tunnelling, diffusion or count of equivalent paths. Where two fragments meet, a constant is per site, and is to be multiplied by both coverages. The adsorbate's atoms vibrate harmonically on a rigid slab, with imaginary modes and those under 50 cm⁻¹ raised to that, which understates the entropy of what is loosely bound.", "°C": [200, 300, 400], "forward": {"rev-vdW-DF2_zero_point_change_to_the_top_eV": -0.13, "rev-vdW-DF2_prefactor_over_the_top_at_300_°C_per_s": "8.2e+12", "log10_rate_constant_per_s": {"rev-vdW-DF2": [7.8, 8.8, 9.5], "r²SCAN+rVV10": [7.9, 8.8, 9.5], "optB88-vdW": [7.1, 8.2, 8.9], "RPBE": [8.5, 9.3, 9.9], "range": [1.4, 1.1, 1.0], "range_without_RPBE": [0.8, 0.6, 0.6]}}, "backward": {"rev-vdW-DF2_zero_point_change_to_the_top_eV": -0.02, "rev-vdW-DF2_prefactor_over_the_top_at_300_°C_per_s": "7.2e+12", "log10_rate_constant_per_s": {"rev-vdW-DF2": [5.9, 7.2, 8.1], "r²SCAN+rVV10": [5.0, 6.4, 7.4], "optB88-vdW": [5.7, 7.0, 7.9], "RPBE": [5.8, 7.1, 8.0], "range": [0.9, 0.8, 0.7], "range_without_RPBE": [0.9, 0.8, 0.7]}}}, "in_rev-vdW-DF2": {"apart": {"cyclo[C(CHCH)CCHCHCH]*": "C to 2 Rh (×2); C to 1 Rh (×4); C to 3 Rh", "cyclo[C(CHC)CCHCHCH]*": "C to 3 Rh; C to 1 Rh (×4); C to 2 Rh (×2)", "H*": "H to 2 Rh"}, "along_the_path": {"before": {"eV_against_the_top_on_the_structures_mesh": -0.47, "parting_C1–H2_Å": 1.11, "bonded": "C to 2 Rh (×2); C to 1 Rh (×4); C to 3 Rh"}, "top": {"eV_against_the_top_on_the_structures_mesh": 0.0, "parting_C1–H2_Å": 1.6, "bonded": "C to 3 Rh; H to 1 Rh; C to 1 Rh (×4); C to 2 Rh (×2)"}, "after": {"eV_against_the_top_on_the_structures_mesh": -0.54, "parting_C1–H2_Å": 3.24, "bonded": "C to 3 Rh; H to 3 Rh; C to 1 Rh (×4); C to 2 Rh (×2)"}}, "at_the_top": {"bonds_to_the_slab_Å": {"C1–Rh(s)": [1.97, 2.04, 2.06], "H2–Rh(s)": [1.64], "C3–Rh(s)": [2.15], "C5–Rh(s)": [2.25], "C6–Rh(s)": [2.0, 2.22], "C7–Rh(s)": [2.21], "C9–Rh(s)": [2.39, 2.46], "C11–Rh(s)": [2.1]}, "own_bonds_Å": {"C1–C3": 1.43, "C3–C5": 1.5, "C5–C6": 1.47, "C6–C7": 1.5, "C7–C9": 1.45, "C5–C11": 1.48, "C9–C11": 1.46}, "bader_charge_e": -0.69, "bader_charges_e": {"C1": -0.3, "C3": -0.05, "C5": -0.06, "C6": -0.2, "C7": -0.11, "C9": -0.12, "C11": -0.1}, "work_function_eV": {"clean": 5.15, "with_it": 4.45}, "d_band_centre_of_the_bonded_atoms_when_clean_eV": -1.79, "largest_move_of_a_slab_atom_Å": 0.2, "wavenumbers_cm-1": "797i 130 236 253 267 319 342 393 442 479 512 531 569 582 712 735 757 774 789 852 877 956 998 1021 1106 1153 1169 1229 1283 1293 1307 1824 2998 3054 3058 3096", "structure_Å": "C1 0.00 0.00 0.29; H2 1.38 -0.38 0.99; C3 -0.82 0.83 1.12; H4 -0.40 1.26 2.04; C5 -2.31 0.85 0.98; C6 -3.08 2.03 0.59; C7 -4.45 1.89 1.19; H8 -4.96 2.78 1.57; C9 -4.49 0.60 1.86; H10 -5.20 0.35 2.66; C11 -3.21 -0.07 1.71; H12 -2.83 -0.79 2.44; Rh(s) -0.58 -0.89 -1.37; Rh(s) -0.17 1.81 -0.68; Rh(s) 1.87 -0.02 -0.52; Rh(s) -2.65 0.85 -1.24; Rh(s) -2.32 3.44 -0.60; Rh(s) -6.06 0.87 0.07; Rh(s) -4.08 -1.02 0.06"}}, "run_times": ["a search for a fragment's poses with the learned potential PET-MAD (84 atoms): 586 s on 16 vCPUs (AMD EPYC).", "a search for a step's saddles with the learned potential PET-MAD (84 atoms): 660 s on 16 vCPUs (AMD EPYC).", "rev-vdW-DF2 search for a saddle and its ends in our DFT code, with the learned potential PET-MAD choosing the steps (84 atoms): 1,665 s on 16 vCPUs (Intel Xeon).", "rev-vdW-DF2 relaxation of a slab in our DFT code (72 atoms): 34 s on 16 vCPUs (AMD EPYC).", "rev-vdW-DF2 single point on a slab in our DFT code, with a search for lower electronic states, 3 runs (72 to 84 atoms): 25 to 425 s each on 16 vCPUs (AMD EPYC).", "r²SCAN+rVV10 single point on a slab in our DFT code, with a search for lower electronic states, 2 runs (72 to 84 atoms): 122 to 199 s each on 16 vCPUs (AMD EPYC).", "optB88-vdW single point on a slab in our DFT code, with a search for lower electronic states, 2 runs (72 to 84 atoms): 38 to 65 s each on 16 vCPUs (AMD EPYC).", "RPBE single point on a slab in our DFT code, with a search for lower electronic states, 2 runs (72 to 84 atoms): 29 to 55 s each on 16 vCPUs (AMD EPYC).", "searches for saddles and their ends with a learned potential, and not DFT (84 atoms): 16 s on one shared H100.", "rev-vdW-DF2 force constants of an adsorbate by finite differences in our DFT code, 2 runs (84 atoms): 1,439 to 1,710 s each on 16 vCPUs (Intel Xeon)."]}